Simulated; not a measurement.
{"formula": "Cs2KIF8", "space_group": "I-4m2", "property": "spin–orbit splittings at the band edges", "method": {"name": "r²SCAN with spin–orbit coupling", "program": "dft", "known_error": "In our tests on 11 semiconductors with no atom heavier than tellurium, r²SCAN's split-off energies were typically 5% under the measured ones (in Carrier and Wei, arXiv:cond-mat/0403409), while its gaps are usually too narrow, and its spin splittings have had only one test against measurement (Sakano et al., arXiv:1205.3005)."}, "notes": ["The bands, and so the gap, were made self-consistent with spin–orbit coupling, with no atom moved.", "Coordinates of k are in the reciprocal axes of the conventional cell.", "The remaining notes are on the crystal's structure and ground state.", "The gap of a halide in r²SCAN is typically 25 to 35% too narrow, by our tests.", "With spin–orbit coupling a gap in r²SCAN is usually too narrow, so it needn't be nearer the real one than the gap without."], "structure": {"cell": {"a": 6.407, "c": 11.744}, "sites": [["Cs", "2a", 0, 0, 0], ["Cs", "2c", 0, 0.5, 0.25], ["K", "2b", 0, 0, 0.5], ["I", "2d", 0, 0.5, 0.75], ["F", "16j", 0.1883, 0.304, 0.6453]], "relaxed_in": "r²SCAN", "starting_structure": "a calculated one from the Alexandria database"}, "values": {"r²SCAN_gap_without_the_coupling_eV": 4.67, "r²SCAN_gap_with_the_coupling_eV": 4.09, "valence_top_at": "near k = (0.35, 0.01, 1)", "conduction_bottom_at": "near k = (0.56, 0, 0)", "valence_spin_splitting_meV": 12, "conduction_split_off_energy_eV": 0.98, "conduction_spin_splitting_meV": 17}, "ground_state": {"method": "r²SCAN", "program": "dft", "energy_above_hull_meV_per_atom": 65, "magnetic_order": "none"}, "notes_on_the_results": {"notes": ["Without the coupling, the conduction edge at the zone-boundary point k = (0.5, 0, 0.5) has three levels within 216 meV. With it, the second pair of levels there lies 921 meV higher than the first, and the third 1.07 eV higher. That fits one threefold level which the crystal field has split, with a split-off energy of 981 meV, though the levels' orbitals weren't examined.", "Without the coupling, the valence edge isn't a threefold level that lies clear of the other bands, so it gets no split-off energy.", "Spins at the valence edge: the band's two branches lie 12 meV apart. The edge is a valley away from the k-points at which time reversal makes them meet, so it has no linear coefficient.", "Spins at the conduction edge: the band's two branches lie 17 meV apart. The edge is a valley away from the k-points at which time reversal makes them meet, so it has no linear coefficient. Of such points the band comes nearest to the edge at the zone-boundary point k = (0.5, 0, 0.5), 10 meV higher, near which its branches part by 2αk, with α of 0.06 eV Å roughly along [1 0 2], under 0.05 along [0 1 0], and next to nothing at right angles to both."]}, "run_times": {"this_property": ["r²SCAN+SOC single point with band energies (12 atoms, 36 k-points, with a search for the band edges over many further k-points): 12 s on 16 vCPUs (AMD EPYC)."]}}